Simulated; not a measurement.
{"formula": "Hf3Ti2Rh3", "space_group": "Immm", "property": "magnetic ground state among collinear orders", "method": {"name": "r²SCAN", "program": "dft", "known_error": "On metals with no moment on V to Ni or in an f shell in our tests, it told rightly whether a magnet has a net moment or is an antiferromagnet in 4 of 7, gave moments to 7 of 18 that have no magnetic order, and made weak magnets' moments several times too large. Its competing phases and elements may have used any of our builds. Put on one zero, their energies agreed within 0.13 meV per atom in nine of ten, but about one magnetic run in fifty ended in another state."}, "notes": ["The moments are spins alone, and a site's is that within a sphere whose radius is about 0.4 of its atom's shortest bond.", "The values with spin–orbit coupling rest on a further run, with no atom moved and the spins started along c. All the others leave it out.", "r²SCAN can give a metal moments that are too large, or that the real one lacks, and can choose the wrong order."], "caution": "Some of these results are doubtful; see the notes after them.", "structure": {"cell": {"a": 3.362, "b": 4.41, "c": 18.516}, "sites": [["Hf", "2a", 0, 0, 0], ["Hf", "4j", 0.5, 0, 0.3754], ["Ti", "4i", 0, 0, 0.2437], ["Rh", "2c", 0.5, 0.5, 0], ["Rh", "4j", 0.5, 0, 0.1209]], "relaxed_in": "r²SCAN", "starting_structure": "a calculated one from the Alexandria database"}, "values": {"magnetic_order": "antiferromagnetic", "kind_of_order_is_decided_in_this_method": true, "net_moment_μB_per_formula_unit": 0.0, "site_moments_μB": {"Ti": [0.6, -0.6]}, "with_spin_orbit": {"sizes_of_spin_moments_μB": {"Ti": 0.59}}, "without_it_on_the_same_k_points": {"sizes_of_spin_moments_μB": {"Ti": 0.6}}, "list_of_orders": [{"order": "parallel spins", "energy_meV_per_magnetic_atom": 0}, {"order": "spins opposed in 1/4 of the Ti–Ti pairs at 2.79 Å and none at 8.97 Å", "energy_meV_per_magnetic_atom": 1.2}, {"order": "the ground state's order (spins opposed in half of the Ti–Ti pairs at 2.79 Å and none at 8.97 Å)", "energy_meV_per_magnetic_atom": 1.9}, {"order": "spins opposed in half of the Ti–Ti pairs at 2.79 Å and all at 8.97 Å", "energy_meV_per_magnetic_atom": 2.4}]}, "ground_state": {"method": "r²SCAN", "program": "dft", "energy_above_hull_meV_per_atom": 28}, "notes_on_the_results": {"notes": ["By their coarse meshes of k-points, the list's energies can be several meV off.", "Another structure of this formula, one built by analogy with a form of Hf₃Ti₂Ga₃, in space group P6_3/mcm, lies 26 meV per atom below the crystal.", "Spins are opposed in half of the Ti–Ti pairs at 2.78 Å and in all at 3.36 Å. The spins form (101) layers 1.7 Å apart, two up and two down.", "This is the lowest state found from 13 collinear starts. The list's distances and energies, per Ti, are from rougher runs with fewer k-points, on the structure relaxed from parallel spins. With the two compared states relaxed and with the full k-points, this state lies 4.8 meV per Ti below parallel spins. The list leaves out further states, from +4.6 up.", "In its magnetic order, a distortion shifts atoms by up to 0.03 Å, which is averaged out in the structure that is given."]}}